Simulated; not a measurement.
{"formula": "Ca3SnSi2O9", "space_group": "P2_1/c", "property": "infrared spectrum", "method": {"name": "r²SCAN, from the harmonic vibrations at Γ and the Born charges", "program": "dft", "known_error": "In our tests of r²SCAN on 200 measured infrared and Raman lines of 41 crystals, half of the frequencies were within 1.6% and nine in ten within 7%, soft ones worst, but no intensity was compared with a measurement."}, "notes": ["By symmetry, the optical modes are 45Ag + 45Bg, seen in Raman spectra alone; and 44Au + 43Bu, seen in infrared spectra alone.", "Only a few kinds of bond are examined in naming a mode's motion, so it may also stretch others.", "The lines are at their harmonic, transverse frequencies. Stability away from Γ wasn't calculated. Intensities are areas, averaged over directions and for a mole of the formula as it's written. A relative one has the largest as 100, and is null where symmetry forbids the line. Brackets give the direction of the field that is absorbed. Only the main shares of the kinetic energy are given.", "The values leave out spin–orbit coupling.", "The remaining notes are on the crystal's structure and ground state.", "The gap in r²SCAN is typically 20 to 30% too narrow, by our tests."], "caution": "Some of these results are doubtful; see the notes after them.", "values": {"infrared_active_lines": 87, "strongest_line_cm-1": 921, "its_intensity_km_per_mol": 786, "total_intensity_km_per_mol": 10104, "highest_polar_longitudinal_frequency_cm-1": 1084, "lines": [{"frequency_cm-1": 91, "symmetry": "Au (∥ b)", "relative_intensity": 0, "raman_active": false, "kinetic_energy": "Sn 36%, Ca 32%, O 31%"}, {"frequency_cm-1": 96, "symmetry": "Bg", "relative_intensity": null, "raman_active": true, "kinetic_energy": "O 60%"}, {"frequency_cm-1": 98, "symmetry": "Bu (⊥ b)", "relative_intensity": 10, "raman_active": false, "kinetic_energy": "O 56%, Ca 28%"}, {"frequency_cm-1": 99, "symmetry": "Ag", "relative_intensity": null, "raman_active": true, "kinetic_energy": "O 54%, Ca 25%, Si 15%"}, {"frequency_cm-1": 100, "symmetry": "Au (∥ b)", "relative_intensity": 0, "raman_active": false, "kinetic_energy": "Sn 41%, O 38%, Ca 16%"}, {"frequency_cm-1": 107, "symmetry": "Ag", "relative_intensity": null, "raman_active": true, "kinetic_energy": "Sn 42%, O 32%"}, {"frequency_cm-1": 111, "symmetry": "Ag", "relative_intensity": null, "raman_active": true, "kinetic_energy": "Ca 38%, O 35%, Si 16%"}, {"frequency_cm-1": 117, "symmetry": "Au (∥ b)", "relative_intensity": 0, "raman_active": false, "kinetic_energy": "O 43%, Ca 25%, Sn 24%"}, {"frequency_cm-1": 120, "symmetry": "Bu (⊥ b)", "relative_intensity": 0, "raman_active": false, "kinetic_energy": "Sn 50%, Ca 37%"}, {"frequency_cm-1": 122, "symmetry": "Bg", "relative_intensity": null, "raman_active": true, "kinetic_energy": "Ca 61%, O 18%, Sn 16%"}, {"frequency_cm-1": 124, "symmetry": "Ag", "relative_intensity": null, "raman_active": true, "kinetic_energy": "Ca 66%, O 22%"}, {"frequency_cm-1": 125, "symmetry": "Bg", "relative_intensity": null, "raman_active": true, "kinetic_energy": "O 39%, Sn 31%, Ca 20%"}, {"frequency_cm-1": 127, "symmetry": "Au (∥ b)", "relative_intensity": 1, "raman_active": false, "kinetic_energy": "Ca 54%, O 39%"}, {"frequency_cm-1": 133, "symmetry": "Bu (⊥ b)", "relative_intensity": 0, "raman_active": false, "kinetic_energy": "O 49%, Ca 26%"}, {"frequency_cm-1": 135, "symmetry": "Ag", "relative_intensity": null, "raman_active": true, "kinetic_energy": "O 45%, Ca 38%"}, {"frequency_cm-1": 137, "symmetry": "Bu (⊥ b)", "relative_intensity": 0, "raman_active": false, "kinetic_energy": "Ca 64%, O 29%"}, {"frequency_cm-1": 141, "symmetry": "Bu (⊥ b)", "relative_intensity": 2, "raman_active": false, "kinetic_energy": "O 51%, Ca 29%"}, {"frequency_cm-1": 143, "symmetry": "Bg", "relative_intensity": null, "raman_active": true, "kinetic_energy": "Ca 52%, O 33%"}, {"frequency_cm-1": 145, "symmetry": "Au (∥ b)", "relative_intensity": 0, "raman_active": false, "kinetic_energy": "Ca 56%, O 25%, Sn 16%"}, {"frequency_cm-1": 147, "symmetry": "Bg", "relative_intensity": null, "raman_active": true, "kinetic_energy": "Ca 36%, O 35%, Sn 24%"}, {"frequency_cm-1": 149, "symmetry": "Ag", "relative_intensity": null, "raman_active": true, "kinetic_energy": "Ca 41%, Sn 34%, O 22%"}, {"frequency_cm-1": 153, "symmetry": "Au (∥ b)", "relative_intensity": 0, "raman_active": false, "kinetic_energy": "Ca 62%, O 23%"}, {"frequency_cm-1": 156, "symmetry": "Ag", "relative_intensity": null, "raman_active": true, "kinetic_energy": "Ca 54%, O 34%"}, {"frequency_cm-1": 157, "symmetry": "Bg", "relative_intensity": null, "raman_active": true, "kinetic_energy": "Ca 48%, O 41%"}, {"frequency_cm-1": 159, "symmetry": "Bu (⊥ b)", "relative_intensity": 4, "raman_active": false, "kinetic_energy": "Ca 40%, O 31%, Sn 24%"}, {"frequency_cm-1": 164, "symmetry": "Au (∥ b)", "relative_intensity": 6, "raman_active": false, "kinetic_energy": "O 44%, Sn 25%, Si 17%"}, {"frequency_cm-1": 168, "symmetry": "Bg", "relative_intensity": null, "raman_active": true, "kinetic_energy": "Ca 35%, Sn 34%, O 30%"}, {"frequency_cm-1": 168, "symmetry": "Ag", "relative_intensity": null, "raman_active": true, "kinetic_energy": "O 51%, Sn 23%, Ca 16%"}, {"frequency_cm-1": 174, "symmetry": "Bu (⊥ b)", "relative_intensity": 5, "raman_active": false, "kinetic_energy": "Ca 45%, O 39%"}, {"frequency_cm-1": 174, "symmetry": "Ag", "relative_intensity": null, "raman_active": true, "kinetic_energy": "Ca 44%, O 27%, Sn 19%"}, {"frequency_cm-1": 177, "symmetry": "Bg", "relative_intensity": null, "raman_active": true, "kinetic_energy": "Ca 45%, O 38%"}, {"frequency_cm-1": 179, "symmetry": "Au (∥ b)", "relative_intensity": 15, "raman_active": false, "kinetic_energy": "Ca 46%, O 38%"}, {"frequency_cm-1": 179, "symmetry": "Ag", "relative_intensity": null, "raman_active": true, "kinetic_energy": "Ca 56%, O 31%"}, {"frequency_cm-1": 182, "symmetry": "Bg", "relative_intensity": null, "raman_active": true, "kinetic_energy": "Ca 67%, Sn 20%"}, {"frequency_cm-1": 183, "symmetry": "Bu (⊥ b)", "relative_intensity": 2, "raman_active": false, "kinetic_energy": "O 51%, Ca 37%"}, {"frequency_cm-1": 188, "symmetry": "Au (∥ b)", "relative_intensity": 0, "raman_active": false, "kinetic_energy": "O 56%, Ca 27%"}, {"frequency_cm-1": 191, "symmetry": "Bg", "relative_intensity": null, "raman_active": true, "kinetic_energy": "Ca 38%, O 33%, Sn 26%"}, {"frequency_cm-1": 192, "symmetry": "Bu (⊥ b)", "relative_intensity": 0, "raman_active": false, "kinetic_energy": "Ca 44%, O 40%"}, {"frequency_cm-1": 196, "symmetry": "Au (∥ b)", "relative_intensity": 7, "raman_active": false, "kinetic_energy": "O 68%, Si 17%"}, {"frequency_cm-1": 197, "symmetry": "Ag", "relative_intensity": null, "raman_active": true, "kinetic_energy": "Ca 41%, O 32%, Sn 23%"}, {"frequency_cm-1": 200, "symmetry": "Au (∥ b)", "relative_intensity": 3, "raman_active": false, "kinetic_energy": "Ca 68%, O 26%"}, {"frequency_cm-1": 201, "symmetry": "Au (∥ b)", "relative_intensity": 8, "raman_active": false, "kinetic_energy": "Ca 78%"}, {"frequency_cm-1": 203, "symmetry": "Ag", "relative_intensity": null, "raman_active": true, "kinetic_energy": "Ca 49%, O 36%"}, {"frequency_cm-1": 203, "symmetry": "Bu (⊥ b)", "relative_intensity": 4, "raman_active": false, "kinetic_energy": "Ca 53%, O 34%"}, {"frequency_cm-1": 206, "symmetry": "Bg", "relative_intensity": null, "raman_active": true, "kinetic_energy": "O 63%, Ca 25%"}, {"frequency_cm-1": 213, "symmetry": "Bu (⊥ b)", "relative_intensity": 0, "raman_active": false, "kinetic_energy": "Ca 61%, O 20%"}, {"frequency_cm-1": 214, "symmetry": "Ag", "relative_intensity": null, "raman_active": true, "kinetic_energy": "O 58%, Ca 31%"}, {"frequency_cm-1": 216, "symmetry": "Bg", "relative_intensity": null, "raman_active": true, "kinetic_energy": "O 44%, Ca 29%, Si 15%"}, {"frequency_cm-1": 226, "symmetry": "Bg", "relative_intensity": null, "raman_active": true, "kinetic_energy": "Ca 54%, O 34%"}, {"frequency_cm-1": 231, "symmetry": "Au (∥ b)", "relative_intensity": 6, "raman_active": false, "kinetic_energy": "O 49%, Ca 31%, Si 19%"}, {"frequency_cm-1": 233, "symmetry": "Bu (⊥ b)", "relative_intensity": 19, "raman_active": false, "kinetic_energy": "Ca 55%, O 31%"}, {"frequency_cm-1": 233, "symmetry": "Au (∥ b)", "relative_intensity": 19, "raman_active": false, "kinetic_energy": "O 48%, Ca 34%"}, {"frequency_cm-1": 234, "symmetry": "Bg", "relative_intensity": null, "raman_active": true, "kinetic_energy": "Ca 54%, O 25%"}, {"frequency_cm-1": 240, "symmetry": "Ag", "relative_intensity": null, "raman_active": true, "kinetic_energy": "Ca 50%, O 36%"}, {"frequency_cm-1": 245, "symmetry": "Bg", "relative_intensity": null, "raman_active": true, "kinetic_energy": "Ca 56%, O 32%"}, {"frequency_cm-1": 247, "symmetry": "Au (∥ b)", "relative_intensity": 18, "raman_active": false, "kinetic_energy": "Ca 61%, O 35%"}, {"frequency_cm-1": 249, "symmetry": "Bu (⊥ b)", "relative_intensity": 36, "raman_active": false, "kinetic_energy": "O 49%, Ca 41%"}, {"frequency_cm-1": 250, "symmetry": "Bg", "relative_intensity": null, "raman_active": true, "kinetic_energy": "O 50%, Ca 33%"}, {"frequency_cm-1": 252, "symmetry": "Au (∥ b)", "relative_intensity": 1, "raman_active": false, "kinetic_energy": "Ca 49%, O 38%"}, {"frequency_cm-1": 254, "symmetry": "Ag", "relative_intensity": null, "raman_active": true, "kinetic_energy": "O 47%, Ca 34%"}, {"frequency_cm-1": 259, "symmetry": "Bu (⊥ b)", "relative_intensity": 5, "raman_active": false, "kinetic_energy": "Ca 44%, O 33%"}, {"frequency_cm-1": 260, "symmetry": "Bg", "relative_intensity": null, "raman_active": true, "kinetic_energy": "Ca 46%, O 45%"}, {"frequency_cm-1": 262, "symmetry": "Ag", "relative_intensity": null, "raman_active": true, "kinetic_energy": "O 41%, Ca 37%"}, {"frequency_cm-1": 263, "symmetry": "Bu (⊥ b)", "relative_intensity": 17, "raman_active": false, "kinetic_energy": "Ca 46%, O 42%"}, {"frequency_cm-1": 263, "symmetry": "Au (∥ b)", "relative_intensity": 3, "raman_active": false, "kinetic_energy": "O 60%, Ca 30%"}, {"frequency_cm-1": 266, "symmetry": "Ag", "relative_intensity": null, "raman_active": true, "kinetic_energy": "Ca 48%, O 39%"}, {"frequency_cm-1": 271, "symmetry": "Ag", "relative_intensity": null, "raman_active": true, "kinetic_energy": "Ca 51%, O 41%"}, {"frequency_cm-1": 274, "symmetry": "Au (∥ b)", "relative_intensity": 0, "raman_active": false, "kinetic_energy": "Ca 49%, O 46%"}, {"frequency_cm-1": 277, "symmetry": "Bu (⊥ b)", "relative_intensity": 8, "raman_active": false, "kinetic_energy": "O 47%, Ca 39%"}, {"frequency_cm-1": 281, "symmetry": "Bg", "relative_intensity": null, "raman_active": true, "kinetic_energy": "Ca 49%, O 34%"}, {"frequency_cm-1": 282, "symmetry": "Bu (⊥ b)", "relative_intensity": 49, "raman_active": false, "kinetic_energy": "O 54%, Ca 43%"}, {"frequency_cm-1": 284, "symmetry": "Au (∥ b)", "relative_intensity": 6, "raman_active": false, "kinetic_energy": "O 62%, Ca 32%"}, {"frequency_cm-1": 286, "symmetry": "Ag", "relative_intensity": null, "raman_active": true, "kinetic_energy": "O 51%, Ca 42%"}, {"frequency_cm-1": 294, "symmetry": "Bu (⊥ b)", "relative_intensity": 22, "raman_active": false, "kinetic_energy": "O 54%, Ca 37%"}, {"frequency_cm-1": 302, "symmetry": "Bg", "relative_intensity": null, "raman_active": true, "kinetic_energy": "O 75%, Ca 15%"}, {"frequency_cm-1": 302, "symmetry": "Ag", "relative_intensity": null, "raman_active": true, "kinetic_energy": "O 71%, Ca 17%"}, {"frequency_cm-1": 304, "symmetry": "Ag", "relative_intensity": null, "raman_active": true, "kinetic_energy": "O 89%"}, {"frequency_cm-1": 306, "symmetry": "Bg", "relative_intensity": null, "raman_active": true, "kinetic_energy": "O 75%"}, {"frequency_cm-1": 307, "symmetry": "Au (∥ b)", "relative_intensity": 7, "raman_active": false, "kinetic_energy": "O 77%"}, {"frequency_cm-1": 308, "symmetry": "Bu (⊥ b)", "relative_intensity": 15, "raman_active": false, "kinetic_energy": "O 68%, Ca 18%"}, {"frequency_cm-1": 316, "symmetry": "Bg", "relative_intensity": null, "raman_active": true, "kinetic_energy": "O 55%, Ca 37%"}, {"frequency_cm-1": 320, "symmetry": "Bg", "relative_intensity": null, "raman_active": true, "kinetic_energy": "O 77%"}, {"frequency_cm-1": 321, "symmetry": "Ag", "relative_intensity": null, "raman_active": true, "kinetic_energy": "Ca 50%, O 43%"}, {"frequency_cm-1": 323, "symmetry": "Bu (⊥ b)", "relative_intensity": 19, "raman_active": false, "kinetic_energy": "O 84%"}, {"frequency_cm-1": 326, "symmetry": "Au (∥ b)", "relative_intensity": 0, "raman_active": false, "kinetic_energy": "O 66%, Ca 15%"}, {"frequency_cm-1": 332, "symmetry": "Ag", "relative_intensity": null, "raman_active": true, "kinetic_energy": "O 70%"}, {"frequency_cm-1": 340, "symmetry": "Bu (⊥ b)", "relative_intensity": 5, "raman_active": false, "kinetic_energy": "O 89%"}, {"frequency_cm-1": 344, "symmetry": "Bg", "relative_intensity": null, "raman_active": true, "kinetic_energy": "O 78%", "motion": "bends Si₂O₇ groups"}, {"frequency_cm-1": 347, "symmetry": "Au (∥ b)", "relative_intensity": 42, "raman_active": false, "kinetic_energy": "O 82%"}, {"frequency_cm-1": 349, "symmetry": "Bu (⊥ b)", "relative_intensity": 0, "raman_active": false, "kinetic_energy": "O 85%", "motion": "bends Si₂O₇ groups"}, {"frequency_cm-1": 349, "symmetry": "Bg", "relative_intensity": null, "raman_active": true, "kinetic_energy": "O 71%, Ca 18%"}, {"frequency_cm-1": 352, "symmetry": "Ag", "relative_intensity": null, "raman_active": true, "kinetic_energy": "O 79%"}, {"frequency_cm-1": 356, "symmetry": "Ag", "relative_intensity": null, "raman_active": true, "kinetic_energy": "O 86%", "motion": "bends Si₂O₇ groups"}, {"frequency_cm-1": 357, "symmetry": "Au (∥ b)", "relative_intensity": 0, "raman_active": false, "kinetic_energy": "O 75%"}, {"frequency_cm-1": 363, "symmetry": "Bu (⊥ b)", "relative_intensity": 3, "raman_active": false, "kinetic_energy": "O 71%, Ca 16%", "motion": "bends Si₂O₇ groups"}, {"frequency_cm-1": 367, "symmetry": "Bg", "relative_intensity": null, "raman_active": true, "kinetic_energy": "O 77%", "motion": "bends Si₂O₇ groups"}, {"frequency_cm-1": 369, "symmetry": "Au (∥ b)", "relative_intensity": 10, "raman_active": false, "kinetic_energy": "O 74%", "motion": "bends Si₂O₇ groups"}, {"frequency_cm-1": 375, "symmetry": "Ag", "relative_intensity": null, "raman_active": true, "kinetic_energy": "O 92%"}, {"frequency_cm-1": 376, "symmetry": "Bg", "relative_intensity": null, "raman_active": true, "kinetic_energy": "O 83%"}, {"frequency_cm-1": 380, "symmetry": "Bu (⊥ b)", "relative_intensity": 19, "raman_active": false, "kinetic_energy": "O 86%"}, {"frequency_cm-1": 382, "symmetry": "Au (∥ b)", "relative_intensity": 1, "raman_active": false, "kinetic_energy": "O 81%, Si 16%", "motion": "bends Si₂O₇ groups"}, {"frequency_cm-1": 398, "symmetry": "Bu (⊥ b)", "relative_intensity": 41, "raman_active": false, "kinetic_energy": "O 89%"}, {"frequency_cm-1": 404, "symmetry": "Ag", "relative_intensity": null, "raman_active": true, "kinetic_energy": "O 96%", "motion": "bends Si₂O₇ groups"}, {"frequency_cm-1": 405, "symmetry": "Au (∥ b)", "relative_intensity": 11, "raman_active": false, "kinetic_energy": "O 86%", "motion": "bends Si₂O₇ groups"}, {"frequency_cm-1": 407, "symmetry": "Bg", "relative_intensity": null, "raman_active": true, "kinetic_energy": "O 87%", "motion": "bends Si₂O₇ groups"}, {"frequency_cm-1": 411, "symmetry": "Ag", "relative_intensity": null, "raman_active": true, "kinetic_energy": "O 79%", "motion": "bends Si₂O₇ groups"}, {"frequency_cm-1": 411, "symmetry": "Bg", "relative_intensity": null, "raman_active": true, "kinetic_energy": "O 90%", "motion": "bends Si₂O₇ groups"}, {"frequency_cm-1": 413, "symmetry": "Bu (⊥ b)", "relative_intensity": 5, "raman_active": false, "kinetic_energy": "O 90%", "motion": "bends Si₂O₇ groups"}, {"frequency_cm-1": 421, "symmetry": "Au (∥ b)", "relative_intensity": 0, "raman_active": false, "kinetic_energy": "O 90%"}, {"frequency_cm-1": 433, "symmetry": "Ag", "relative_intensity": null, "raman_active": true, "kinetic_energy": "O 81%", "motion": "bends Si₂O₇ groups"}, {"frequency_cm-1": 434, "symmetry": "Au (∥ b)", "relative_intensity": 13, "raman_active": false, "kinetic_energy": "O 92%", "motion": "bends Si₂O₇ groups"}, {"frequency_cm-1": 440, "symmetry": "Bu (⊥ b)", "relative_intensity": 44, "raman_active": false, "kinetic_energy": "O 83%", "motion": "bends Si₂O₇ groups"}, {"frequency_cm-1": 446, "symmetry": "Bg", "relative_intensity": null, "raman_active": true, "kinetic_energy": "O 89%"}, {"frequency_cm-1": 455, "symmetry": "Bg", "relative_intensity": null, "raman_active": true, "kinetic_energy": "O 84%", "motion": "bends Si₂O₇ groups"}, {"frequency_cm-1": 456, "symmetry": "Bu (⊥ b)", "relative_intensity": 65, "raman_active": false, "kinetic_energy": "O 77%, Si 19%", "motion": "bends Si₂O₇ groups"}, {"frequency_cm-1": 457, "symmetry": "Au (∥ b)", "relative_intensity": 7, "raman_active": false, "kinetic_energy": "O 70%, Si 25%", "motion": "bends Si₂O₇ groups"}, {"frequency_cm-1": 461, "symmetry": "Ag", "relative_intensity": null, "raman_active": true, "kinetic_energy": "O 97%", "motion": "stretches Sn–O"}, {"frequency_cm-1": 466, "symmetry": "Bg", "relative_intensity": null, "raman_active": true, "kinetic_energy": "O 72%, Si 27%", "motion": "bends Si₂O₇ groups"}, {"frequency_cm-1": 470, "symmetry": "Ag", "relative_intensity": null, "raman_active": true, "kinetic_energy": "O 75%, Si 21%", "motion": "bends Si₂O₇ groups"}, {"frequency_cm-1": 479, "symmetry": "Bu (⊥ b)", "relative_intensity": 28, "raman_active": false, "kinetic_energy": "O 81%", "motion": "bends Si₂O₇ groups"}, {"frequency_cm-1": 483, "symmetry": "Au (∥ b)", "relative_intensity": 13, "raman_active": false, "kinetic_energy": "O 81%, Si 15%", "motion": "bends Si₂O₇ groups"}, {"frequency_cm-1": 483, "symmetry": "Bu (⊥ b)", "relative_intensity": 3, "raman_active": false, "kinetic_energy": "O 83%", "motion": "stretches Sn–O"}, {"frequency_cm-1": 486, "symmetry": "Ag", "relative_intensity": null, "raman_active": true, "kinetic_energy": "O 74%, Si 24%", "motion": "bends Si₂O₇ groups"}, {"frequency_cm-1": 489, "symmetry": "Bu (⊥ b)", "relative_intensity": 1, "raman_active": false, "kinetic_energy": "O 83%"}, {"frequency_cm-1": 489, "symmetry": "Au (∥ b)", "relative_intensity": 10, "raman_active": false, "kinetic_energy": "O 87%", "motion": "stretches Sn–O"}, {"frequency_cm-1": 497, "symmetry": "Bg", "relative_intensity": null, "raman_active": true, "kinetic_energy": "O 82%", "motion": "bends Si₂O₇ groups"}, {"frequency_cm-1": 503, "symmetry": "Au (∥ b)", "relative_intensity": 6, "raman_active": false, "kinetic_energy": "O 89%", "motion": "stretches Sn–O"}, {"frequency_cm-1": 517, "symmetry": "Bu (⊥ b)", "relative_intensity": 16, "raman_active": false, "kinetic_energy": "O 68%, Si 28%", "motion": "bends Si₂O₇ groups"}, {"frequency_cm-1": 524, "symmetry": "Ag", "relative_intensity": null, "raman_active": true, "kinetic_energy": "O 72%, Si 26%", "motion": "bends Si₂O₇ groups"}, {"frequency_cm-1": 526, "symmetry": "Bg", "relative_intensity": null, "raman_active": true, "kinetic_energy": "O 69%, Si 28%", "motion": "bends Si₂O₇ groups"}, {"frequency_cm-1": 526, "symmetry": "Au (∥ b)", "relative_intensity": 0, "raman_active": false, "kinetic_energy": "O 68%, Si 27%", "motion": "bends Si₂O₇ groups"}, {"frequency_cm-1": 538, "symmetry": "Au (∥ b)", "relative_intensity": 3, "raman_active": false, "kinetic_energy": "O 78%, Si 20%", "motion": "bends Si₂O₇ groups"}, {"frequency_cm-1": 545, "symmetry": "Ag", "relative_intensity": null, "raman_active": true, "kinetic_energy": "O 80%, Si 17%", "motion": "bends Si₂O₇ groups"}, {"frequency_cm-1": 551, "symmetry": "Bu (⊥ b)", "relative_intensity": 14, "raman_active": false, "kinetic_energy": "O 79%", "motion": "bends Si₂O₇ groups"}, {"frequency_cm-1": 555, "symmetry": "Bg", "relative_intensity": null, "raman_active": true, "kinetic_energy": "O 84%", "motion": "bends Si₂O₇ groups"}, {"frequency_cm-1": 560, "symmetry": "Ag", "relative_intensity": null, "raman_active": true, "kinetic_energy": "O 78%, Si 18%", "motion": "bends Si₂O₇ groups"}, {"frequency_cm-1": 566, "symmetry": "Bg", "relative_intensity": null, "raman_active": true, "kinetic_energy": "O 88%", "motion": "stretches Sn–O"}, {"frequency_cm-1": 567, "symmetry": "Au (∥ b)", "relative_intensity": 6, "raman_active": false, "kinetic_energy": "O 68%, Si 27%", "motion": "bends Si₂O₇ groups"}, {"frequency_cm-1": 574, "symmetry": "Ag", "relative_intensity": null, "raman_active": true, "kinetic_energy": "O 80%", "motion": "stretches Sn–O"}, {"frequency_cm-1": 576, "symmetry": "Bg", "relative_intensity": null, "raman_active": true, "kinetic_energy": "O 75%, Si 21%", "motion": "bends Si₂O₇ groups"}, {"frequency_cm-1": 576, "symmetry": "Bu (⊥ b)", "relative_intensity": 10, "raman_active": false, "kinetic_energy": "O 76%, Si 20%", "motion": "bends Si₂O₇ groups"}, {"frequency_cm-1": 600, "symmetry": "Ag", "relative_intensity": null, "raman_active": true, "kinetic_energy": "O 94%", "motion": "stretches Sn–O"}, {"frequency_cm-1": 601, "symmetry": "Au (∥ b)", "relative_intensity": 5, "raman_active": false, "kinetic_energy": "O 93%", "motion": "stretches Sn–O"}, {"frequency_cm-1": 603, "symmetry": "Bg", "relative_intensity": null, "raman_active": true, "kinetic_energy": "O 93%", "motion": "stretches Sn–O"}, {"frequency_cm-1": 603, "symmetry": "Bu (⊥ b)", "relative_intensity": 9, "raman_active": false, "kinetic_energy": "O 91%", "motion": "stretches Sn–O"}, {"frequency_cm-1": 659, "symmetry": "Au (∥ b)", "relative_intensity": 0, "raman_active": false, "kinetic_energy": "Si 59%, O 40%", "motion": "stretches Si–O symmetrically"}, {"frequency_cm-1": 663, "symmetry": "Bu (⊥ b)", "relative_intensity": 5, "raman_active": false, "kinetic_energy": "Si 54%, O 45%", "motion": "stretches Si–O symmetrically"}, {"frequency_cm-1": 665, "symmetry": "Ag", "relative_intensity": null, "raman_active": true, "kinetic_energy": "Si 55%, O 44%", "motion": "stretches Si–O symmetrically"}, {"frequency_cm-1": 666, "symmetry": "Bg", "relative_intensity": null, "raman_active": true, "kinetic_energy": "Si 51%, O 48%", "motion": "stretches Si–O symmetrically"}, {"frequency_cm-1": 856, "symmetry": "Bg", "relative_intensity": null, "raman_active": true, "kinetic_energy": "O 86%", "motion": "stretches Si–O"}, {"frequency_cm-1": 860, "symmetry": "Au (∥ b)", "relative_intensity": 2, "raman_active": false, "kinetic_energy": "O 86%", "motion": "stretches Si–O"}, {"frequency_cm-1": 860, "symmetry": "Bu (⊥ b)", "relative_intensity": 91, "raman_active": false, "kinetic_energy": "O 86%", "motion": "stretches Si–O"}, {"frequency_cm-1": 864, "symmetry": "Ag", "relative_intensity": null, "raman_active": true, "kinetic_energy": "O 86%", "motion": "stretches Si–O"}, {"frequency_cm-1": 921, "symmetry": "Au (∥ b)", "relative_intensity": 100, "raman_active": false, "kinetic_energy": "O 65%, Si 34%", "motion": "stretches Si–O"}, {"frequency_cm-1": 923, "symmetry": "Ag", "relative_intensity": null, "raman_active": true, "kinetic_energy": "O 65%, Si 35%", "motion": "stretches Si–O"}, {"frequency_cm-1": 923, "symmetry": "Bu (⊥ b)", "relative_intensity": 16, "raman_active": false, "kinetic_energy": "O 76%, Si 23%", "motion": "stretches Si–O"}, {"frequency_cm-1": 924, "symmetry": "Bg", "relative_intensity": null, "raman_active": true, "kinetic_energy": "O 78%, Si 21%", "motion": "stretches Si–O"}, {"frequency_cm-1": 942, "symmetry": "Au (∥ b)", "relative_intensity": 10, "raman_active": false, "kinetic_energy": "O 71%, Si 28%", "motion": "stretches Si–O"}, {"frequency_cm-1": 946, "symmetry": "Ag", "relative_intensity": null, "raman_active": true, "kinetic_energy": "O 72%, Si 28%", "motion": "stretches Si–O"}, {"frequency_cm-1": 958, "symmetry": "Bu (⊥ b)", "relative_intensity": 60, "raman_active": false, "kinetic_energy": "O 60%, Si 40%", "motion": "stretches Si–O antisymmetrically"}, {"frequency_cm-1": 958, "symmetry": "Bg", "relative_intensity": null, "raman_active": true, "kinetic_energy": "O 62%, Si 38%", "motion": "stretches Si–O antisymmetrically"}, {"frequency_cm-1": 968, "symmetry": "Bu (⊥ b)", "relative_intensity": 41, "raman_active": false, "kinetic_energy": "O 63%, Si 37%", "motion": "stretches Si–O antisymmetrically"}, {"frequency_cm-1": 968, "symmetry": "Ag", "relative_intensity": null, "raman_active": true, "kinetic_energy": "O 59%, Si 40%", "motion": "stretches Si–O antisymmetrically"}, {"frequency_cm-1": 977, "symmetry": "Au (∥ b)", "relative_intensity": 77, "raman_active": false, "kinetic_energy": "O 63%, Si 37%", "motion": "stretches Si–O antisymmetrically"}, {"frequency_cm-1": 982, "symmetry": "Ag", "relative_intensity": null, "raman_active": true, "kinetic_energy": "O 64%, Si 36%", "motion": "stretches Si–O antisymmetrically"}, {"frequency_cm-1": 989, "symmetry": "Bg", "relative_intensity": null, "raman_active": true, "kinetic_energy": "O 63%, Si 37%", "motion": "stretches Si–O antisymmetrically"}, {"frequency_cm-1": 992, "symmetry": "Bu (⊥ b)", "relative_intensity": 72, "raman_active": false, "kinetic_energy": "O 60%, Si 39%", "motion": "stretches Si–O antisymmetrically"}, {"frequency_cm-1": 995, "symmetry": "Au (∥ b)", "relative_intensity": 13, "raman_active": false, "kinetic_energy": "O 63%, Si 37%", "motion": "stretches Si–O antisymmetrically"}, {"frequency_cm-1": 1020, "symmetry": "Ag", "relative_intensity": null, "raman_active": true, "kinetic_energy": "O 61%, Si 39%", "motion": "stretches Si–O antisymmetrically"}, {"frequency_cm-1": 1025, "symmetry": "Bg", "relative_intensity": null, "raman_active": true, "kinetic_energy": "O 77%, Si 23%", "motion": "stretches Si–O antisymmetrically"}, {"frequency_cm-1": 1027, "symmetry": "Au (∥ b)", "relative_intensity": 0, "raman_active": false, "kinetic_energy": "O 81%, Si 19%", "motion": "stretches Si–O antisymmetrically"}, {"frequency_cm-1": 1030, "symmetry": "Bu (⊥ b)", "relative_intensity": 36, "raman_active": false, "kinetic_energy": "O 80%, Si 20%", "motion": "stretches Si–O antisymmetrically"}, {"frequency_cm-1": 1031, "symmetry": "Ag", "relative_intensity": null, "raman_active": true, "kinetic_energy": "O 78%, Si 22%", "motion": "stretches Si–O antisymmetrically"}, {"frequency_cm-1": 1040, "symmetry": "Bg", "relative_intensity": null, "raman_active": true, "kinetic_energy": "O 63%, Si 37%", "motion": "stretches Si–O antisymmetrically"}, {"frequency_cm-1": 1041, "symmetry": "Au (∥ b)", "relative_intensity": 0, "raman_active": false, "kinetic_energy": "O 58%, Si 41%", "motion": "stretches Si–O antisymmetrically"}, {"frequency_cm-1": 1047, "symmetry": "Bu (⊥ b)", "relative_intensity": 47, "raman_active": false, "kinetic_energy": "O 61%, Si 39%", "motion": "stretches Si–O antisymmetrically"}, {"frequency_cm-1": 1050, "symmetry": "Bg", "relative_intensity": null, "raman_active": true, "kinetic_energy": "O 57%, Si 42%", "motion": "stretches Si–O antisymmetrically"}]}, "structure": {"cell": {"a": 7.339, "b": 10.062, "c": 10.42, "beta": 91.22}, "sites": [["Ca", "4e", 0.1187, 0.1645, 0.0831], ["Ca", "4e", 0.3636, 0.08, 0.3899], ["Ca", "4e", 0.3722, 0.6944, 0.4035], ["Sn", "4e", 0.1193, 0.5591, 0.1174], ["Si", "4e", 0.1678, 0.6247, 0.685], ["Si", "4e", 0.4004, 0.137, 0.8043], ["O", "4e", 0.0846, 0.0025, 0.2596], ["O", "4e", 0.0899, 0.1168, 0.5093], ["O", "4e", 0.103, 0.7312, 0.2379], ["O", "4e", 0.1458, 0.6058, 0.5333], ["O", "4e", 0.3025, 0.5006, 0.2618], ["O", "4e", 0.3393, 0.6097, 0.0173], ["O", "4e", 0.3539, 0.2322, 0.2199], ["O", "4e", 0.3803, 0.169, 0.9542], ["O", "4e", 0.3836, 0.6078, 0.7316]], "relaxed_in": "r²SCAN", "starting_structure": "a calculated one from the Materials Project"}, "ground_state": {"method": "r²SCAN", "program": "dft", "energy_above_hull_meV_per_atom": 0, "magnetic_order": "none"}, "notes_on_the_results": {"notes": ["The second strongest line, at 860 cm⁻¹, is 91% as strong as the strongest, so a small error could make them change places.", "The Born charges, as means over directions and each element's atoms, are 2.40 for Ca, 3.91 for Sn, 3.09 for Si and −1.92 for O. A line's dipole needn't follow from the mean Born charges, since their principal values run from −2.96 to −1.26 for O."]}, "run_times": {"this_property": ["r²SCAN DFPT Γ-point phonons, permittivity and Born charges with their ground state (60 atoms, 12 k-points, further k-points of its own for the field's response): 9.9 min on 16 vCPUs (Intel Xeon)."]}}